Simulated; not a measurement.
{"formula": "La2Ir4Sn3Sb", "space_group": "P-4m2", "property": "Mössbauer parameters", "of": {"nucleus": "121Sb"}, "method": {"name": "r²SCAN", "program": "dft", "known_error": "In our tests its isomer shifts missed 16 measured ones by 0.5 mm/s on average, and its quadrupole couplings missed 83 measured ones of various elements, three of them Sb's, by 10% in the median."}, "notes": ["The parameters are for atoms at rest. Velocities are for the γ ray of 37.13 keV. The coupling is eQVzz, for the ground level's tabulated quadrupole moment Q of −543 mb (Stone, IAEA, INDC(NDS)-0833, 2021).", "The isomer shift is against InSb, from the density at the nucleus by a straight line that is fitted to the measured shifts of 16 sites. In our tests that line put InSb itself at +0.47 mm/s, and not at zero. How well it ranks similar crystals hasn't been tested.", "Spin–orbit coupling is left out, which can move the gradients at and beside Ir, Sn and Sb. In our tests it moved some heavy elements' by next to nothing, and Bi's in Bi₂Se₃ by over half."], "structure": {"cell": {"a": 4.523, "c": 10.721}, "sites": [["La", "2g", 0, 0.5, 0.25], ["Ir", "1a", 0, 0, 0], ["Ir", "1b", 0.5, 0.5, 0], ["Ir", "2g", 0, 0.5, 0.6268], ["Sn", "1c", 0.5, 0.5, 0.5], ["Sn", "2g", 0, 0.5, 0.8698], ["Sb", "1d", 0, 0, 0.5]], "relaxed_in": "r²SCAN", "starting_structure": "a calculated one from the Alexandria database"}, "values": {"sites": {"Sb": {"isomer_shift_mm_per_s": 2.2, "quadrupole_coupling_mm_per_s": 4.01, "Vzz_1e21_V_per_m2": -9.14, "asymmetry": 0, "Vzz_axis": "along c"}}}, "ground_state": {"method": "r²SCAN", "program": "dft", "energy_above_hull_meV_per_atom": 8, "magnetic_order": "none"}, "notes_on_the_results": {"notes": ["By Löwdin's projections, Sb's valence shell holds 1.50 s and 3.33 p electrons, of which the p orbital along the axis of Vzz holds 1.20 electrons, and the two across it 1.06 each on average. These counts move charge from anions to cations, so they compare only between sites with like neighbours, and to about 0.03 electron. In our tests an imbalance of under 0.2 electron followed the gradient poorly. In a few test crystals an s electron was worth about −19 mm/s of shift, and a p electron +1."]}, "run_times": {"this_property": ["r²SCAN single point with electric field gradients (10 atoms, 1,800 k-points): 34 s on 16 vCPUs (AMD EPYC).", "r²SCAN single point with electric field gradients (10 atoms, 784 k-points): 59 s on 4 vCPUs (AMD EPYC).", "r²SCAN single point (10 atoms, 384 k-points): 49 s on 4 vCPUs (AMD EPYC).", "Together these used 16 vCPU-minutes."]}}